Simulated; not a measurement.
{"formula": "NiRh9Ir2", "space_group": "P4/mmm", "property": "Mössbauer parameters", "of": {"nucleus": "193Ir"}, "method": {"name": "r²SCAN", "program": "dft", "known_error": "These runs use the DFT code's usual PAW data, as the ground state did."}, "notes": ["The hyperfine field rests on the calculated magnetic order, leaves out its orbital and dipolar parts, which can be as large, and isn't given as a value. It has hardly been tested at this nucleus, and may be several times off.", "Spin–orbit coupling is left out, which can move the gradients at and beside Ir. In our tests it moved some heavy elements' by next to nothing, and Bi's in Bi₂Se₃ by over half.", "The gradients are those of the magnetic state, whose order, uneven filling of the orbitals or slight distortion can give a site a gradient or an asymmetry that the structure's symmetry forbids.", "The remaining notes are on the crystal's structure and ground state.", "r²SCAN can give a metal moments that are too large, or that the real one lacks, and can choose the wrong order."], "caution": "Some of these results are doubtful; see the notes after them.", "structure": {"cell": {"a": 3.791, "c": 11.348}, "sites": [["Ni", "1a", 0, 0, 0], ["Rh", "1c", 0.5, 0.5, 0], ["Rh", "2e", 0, 0.5, 0.5], ["Rh", "2h", 0.5, 0.5, 0.3332], ["Rh", "4i", 0, 0.5, 0.1638], ["Ir", "2g", 0, 0, 0.3291]], "relaxed_in": "r²SCAN", "starting_structure": "a calculated one from the Alexandria database"}, "values": {"sites": {"Ir": {"isomer_shift_mm_per_s": 0.72, "quadrupole_splitting_mm_per_s": -0.11, "contact_hyperfine_field_T": null}}}, "ground_state": {"method": "r²SCAN", "program": "dft", "energy_above_hull_meV_per_atom": 19, "magnetic_order": "antiferromagnetic", "kind_of_order_is_decided_in_this_method": false}, "notes_on_the_results": {"notes": ["The parameters are for atoms at rest. Velocities are for the γ ray of 73 keV. The splitting has the sign of eQVzz, for the ground level's tabulated quadrupole moment Q of +751 mb (Stone, IAEA, INDC(NDS)-0833, 2021).", "At Ir, a coarser mesh of k-points changes the quadrupole splitting by 0.05 mm/s.", "So its gradient, in 10²¹ V/m², isn't given as a value: Vzz = −0.72 along c and η = 0.", "At Ir the calculation gives a contact hyperfine field of size 13.8 T.", "By Löwdin's projections in the DFT code, Ir's d orbitals hold 7.82 electrons, and dxy + dx²−y² − (dxz + dyz)/2 − dz² is +0.01, with z along the axis of Vzz. These counts move charge from anions to cations, so they compare only between sites with like neighbours, and to about 0.03 electron. A positive imbalance makes Vzz more positive, but uneven p orbitals, which aren't counted, often outweigh it.", "The isomer shift is against Ir metal, from the density at the nucleus by a straight line that is fitted to the measured shifts of 7 sites. So few sites make the known error itself unsure, and five of them are complex ions, which we calculated in salts of our own choice.", "The remaining notes are on the crystal's structure and ground state.", "The magnetic order is undecided, since the lowest states are too close to rank with confidence."]}, "run_times": {"this_property": ["r²SCAN single point with electric field gradients (24 atoms, 576 k-points, spin-polarised): 4.9 min on 16 vCPUs (Intel Xeon).", "r²SCAN single point with electric field gradients on a coarser k-mesh as a check (24 atoms, 324 k-points, spin-polarised): 3.0 min on 16 vCPUs (Intel Xeon).", "r²SCAN single point (24 atoms, 324 k-points, spin-polarised): 77 s on 16 vCPUs (AMD EPYC).", "Together these used 2.4 vCPU-hours."]}}